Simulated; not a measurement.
{"formula": "Mg2Ti3O8", "space_group": "C2/m", "property": "band gap under pressure", "method": {"name": "r²SCAN, from cells of slightly less and more volume with the shape and atoms relaxed, at 0 K", "program": "dft", "known_error": "In our tests of r²SCAN on nine mostly stiff crystals without moments, the gap's dE/d ln V was on average 1.0 eV from the measured one and its dE/dP 7 meV per GPa, though a soft crystal's error per GPa can be many times that."}, "notes": ["The remaining notes are on the crystal's structure and ground state.", "The gap in r²SCAN is typically 20 to 30% too narrow, by our tests."], "caution": "Some of these results are doubtful; see the notes after them.", "values": {"gap_slope_with_pressure_meV_per_GPa": -0.5, "gap_slope_with_log_volume_eV": 0.08, "least_direct_gap_slope_with_log_volume_eV": -0.28, "hydrostatic_bulk_modulus_GPa": 154}, "structure": {"cell": {"a": 10.329, "b": 5.924, "c": 4.931, "beta": 110.89}, "sites": [["Mg", "4i", 0.2763, 0, 0.8487], ["Ti", "2a", 0, 0, 0], ["Ti", "4h", 0, 0.267, 0.5], ["O", "4i", 0.1077, 0, 0.4168], ["O", "4i", 0.3946, 0, 0.5806], ["O", "8j", 0.1152, 0.2255, 0.9042]], "relaxed_in": "r²SCAN", "starting_structure": "a calculated one from the Alexandria database"}, "ground_state": {"method": "r²SCAN", "program": "dft", "energy_above_hull_meV_per_atom": 62, "band_gap_eV": 2.94, "magnetic_order": "none"}, "notes_on_the_results": {"notes": ["With 2% less and more volume (steps of 0.02 in ln V), and the shape and atoms relaxed, the pressure changes by +3.24 and −2.90 GPa, which is a bulk modulus of 154 GPa. Each 1% of volume changes a by 0.32%, b by 0.25% and c by 0.29%, and the angles too.", "The r²SCAN gap changes by −2 meV when squeezed and by +2 meV when stretched, so dE/d ln V is 0.08 eV and dE/dP is −0.5 meV per GPa.", "The least direct gap changes by +6 meV when squeezed and by −5 meV when stretched, so its dE/d ln V is −0.28 eV and its dE/dP is 1.8 meV per GPa.", "A slope of under 1 eV in the volume is within the method's error, so even its sign is unsure.", "The remaining notes are on the crystal's structure and ground state.", "Another structure of this formula, one from the Materials Project in space group P6_3mc, lies 14 meV per atom below the crystal."]}, "run_times": {"this_property": ["r²SCAN relaxation in a fixed cell, 9 runs (13 atoms, 320 k-points): from 11 s (3 steps) to 40 s (5 steps) on 16 vCPUs, summing to 2.9 min.", "r²SCAN single point with band energies, 3 runs (13 atoms, 72 k-points, bands at 78 k-points): 11 to 12 s each on 4 vCPUs (AMD EPYC), summing to 35 s.", "Together these used 48 vCPU-minutes."]}}